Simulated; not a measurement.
{"formula": "NiMnCr2O6", "space_group": "R3", "property": "piezoelectric response", "method": {"name": "r²SCAN+U (U = 2.4 eV on Ni, 1.7 eV on Mn and 1 eV on Cr), from the Berry phases and stresses of strained cells, the Born charges and the vibrations at Γ, at 0 K, with those charges from Berry phases, and with the electronic permittivity in HSE06, in its magnetic order", "program": "dft", "known_error": "In our tests of r²SCAN on three crystals like wurtzite, d₃₃ was 2 to 20% from the measured one, and a soft crystal's coefficients, or those whose electrons' and atoms' parts largely cancel, can be much further off; none of those tests was on a magnet."}, "notes": ["Perturbation theory here doesn't take r²SCAN with spin, so the electronic permittivity, on which k² and g rest in part, is HSE06's. In our tests HSE06's electronic permittivity was 5% below the measured one in MnO, and 7 to 25% below PBEsol+U's in four oxides.", "The coefficients are the independent ones of one domain, in Voigt's notation, with x along a and y in the plane of a and b. e is for a held strain, and d for a free crystal. Both change sign in the inverted crystal.", "The remaining notes are on the crystal's structure and ground state.", "In our tests on oxides, the gap in r²SCAN with a U missed measured ones by 0.5 eV on average, and was about as often too wide as too narrow.", "r²SCAN+U can choose the wrong magnetic order, or give one to a crystal that really has none."], "caution": "Some of these results are doubtful; see the notes after them.", "values": {"largest_longitudinal_e_C_per_m2": 0.31, "largest_longitudinal_d_pC_per_N": 1.3, "largest_shear_d_pC_per_N": 2.5, "size_of_hydrostatic_d_pC_per_N": 0.1, "largest_longitudinal_g_mV_m_per_N": 12.8, "largest_thickness_coupling_k2_percent": 0.2, "largest_shear_thickness_coupling_k2_percent": 0.5, "largest_clamped_film_e31f_C_per_m2": 0.38, "largest_harvesting_figure_GPa": 1.5, "e_C_per_m2": {"e11": 0.22, "e14": 0.1, "e15": 0.18, "e22": 0.07, "e31": 0.01, "e33": 0.06}, "d_pC_per_N": {"d11": 1.0, "d14": 0.8, "d15": 1.3, "d22": 0.3, "d31": 0.0, "d33": 0.2}, "elastic_constants_GPa": {"C11": 382, "C12": 156, "C13": 150, "C33": 344, "C44": 134, "C14": -5.1, "C15": -0.2}}, "structure": {"cell": {"a": 4.967, "c": 13.511}, "sites": [["Ni", "3a", 0, 0, 0], ["Mn", "3a", 0, 0, 0.4914], ["Cr", "3a", 0, 0, 0.2943], ["Cr", "3a", 0, 0, 0.7985], ["O", "9b", 0.0098, 0.2988, 0.3969], ["O", "9b", 0.0235, 0.6753, 0.5582]], "relaxed_in": "r²SCAN+U (U = 2.4 eV on Ni, 1.7 eV on Mn and 1 eV on Cr)", "starting_structure": "a calculated one from the Alexandria database"}, "ground_state": {"method": "r²SCAN+U", "program": "dft", "energy_above_hull_meV_per_atom": 9, "magnetic_order": "ferrimagnetic"}, "notes_on_the_results": {"notes": ["The longitudinal e is largest in size along (x, y, z) = (−0.37, 0.85, 0.38), at +0.31 C/m². Of that, +0.08 comes from the electrons with the atoms held, and +0.23 from the atoms' shifts, to which the vibration at 535 cm⁻¹ (75% O, 12% Mn and 12% Cr, by kinetic energy) gives +0.28.", "A plate's most nearly longitudinal thickness vibration has a coupling k² of up to 0.2%, with the plate's normal along (x, y, z) = (−0.39, 0.86, 0.33). Along it, the static permittivity with the cell held is 11.0, and the stiffness against stretching is 390 GPa. A shear thickness vibration's k² is up to 0.5%, with the normal along (x, y, z) = (0.18, 0.87, 0.46). Its motion is along (x, y, z) = (0.87, 0.11, −0.49), with an e of 0.25 C/m² in size and a stiffness at zero field of 114 GPa. The static permittivity along that normal is 11.2.", "In a film that its substrate holds in the plane, the transverse coefficient e₃₁,f, which is the charge on its faces for a stretch in the plane, is up to 0.38 C/m² in size, with the film's normal along (x, y, z) = (−0.45, 0.86, 0.26). With that normal, e₃₁,f is −0.38 C/m² for a stretch along (x, y, z) = (0.85, 0.32, 0.41), against −0.10 for one across that. Of the −0.38, −0.18 comes from the electrons with the atoms held, and −0.20 from the atoms' shifts, to which the vibration at 535 cm⁻¹ (75% O, 12% Mn and 12% Cr, by kinetic energy) gives −0.53. The harvesting figure e₃₁,f²/ε is up to 1.5 GPa, with the normal along (x, y, z) = (−0.44, 0.87, 0.23), where the film's relative permittivity is 10.9.", "In size, the largest longitudinal d is 1.3 pC/N, along (x, y, z) = (−0.39, 0.86, 0.32). The largest voltage coefficient g of a plate with electrodes on its faces, which is d over the free crystal's permittivity, both along its normal, is 12.8 mV m/N, along (x, y, z) = (−0.39, 0.87, 0.29). The largest shear coefficient of any cut is 2.5 pC/N in size, with the field along (x, y, z) = (0.12, 0.99, 0.12), and the shear in a plane that contains the field. The hydrostatic coefficient, which is the polarisation that an equal pressure on all sides gives, is 0.1 pC/N in size. For a field along the polar axis, in whichever sense gives the larger result, the least of the three principal strain coefficients is 0.0 pC/N. That is no further from zero than its error of 0.8 pC/N, so its sign isn't settled.", "For comparison, the crystal was relaxed again and calculated wholly in PBEsol, with a U of 2.8 eV on Cr, 3.9 eV on Mn and 6.2 eV on Ni. Its volume there is 0.1% smaller. Its gap on the k-mesh is then 1.37 eV. That gives a largest longitudinal e of 0.24 C/m² and d of 1.1 pC/N. That relaxation, and any run in PBEsol with phonons or Berry phases, count in this record's times, but not in its values."]}, "run_times": {"this_property": ["r²SCAN+U finite-difference Γ-point phonons with their ground state (10 atoms, 196 k-points, spin-polarised): 3.7 min on 16 vCPUs (Intel Xeon).", "r²SCAN+U single point with Berry-phase polarisation, 2 runs (10 atoms, spin-polarised): 30 s (6×6×6 k-mesh) and 52 s (7×7×7 k-mesh) on 4 vCPUs (Intel Xeon).", "r²SCAN+U single point with Berry-phase polarisation, 24 runs (10 atoms, spin-polarised): from 12 s (6×6×6 k-mesh) to 54 s (7×7×7 k-mesh) on 16 vCPUs, summing to 10 min.", "HSE06 single point (10 atoms, 4×4×4 k-mesh, spin-polarised): 12 s on 16 vCPUs (AMD EPYC).", "HSE06 DFPT permittivity and Born charges with their ground state (10 atoms, 4×4×4 k-mesh, further k-points of its own for the field's response, spin-polarised): 2.2 min on 16 vCPUs (Intel Xeon).", "PBEsol+U single point, 2 runs (10 atoms, spin-polarised): 8 s (98 k-points) and 24 s (432 k-points) on 4 vCPUs (AMD EPYC).", "PBEsol+U relaxation (10 atoms, 98 k-points, spin-polarised, 6 steps): 15 s on 4 vCPUs (AMD EPYC).", "PBEsol+U single point with band energies (10 atoms, 432 k-points, bands at 115 k-points, spin-polarised): 13 s on 16 vCPUs (AMD EPYC).", "PBEsol+U single point with band energies (10 atoms, 432 k-points, bands at 37 k-points, spin-polarised): 26 s on 4 vCPUs (AMD EPYC).", "PBEsol+U DFPT Γ-point phonons, permittivity and Born charges with their ground state (10 atoms, 245 k-points, further k-points of its own for the field's response, spin-polarised): 44 s on 16 vCPUs (AMD EPYC).", "PBEsol+U single point with Berry-phase polarisation (10 atoms, 7×7×7 k-mesh, spin-polarised): 26 s on 4 vCPUs (Intel Xeon).", "PBEsol+U single point with Berry-phase polarisation, 4 runs (10 atoms, 7×7×7 k-mesh, spin-polarised): 10 to 26 s each on 16 vCPUs, summing to 68 s.", "Together these used 5.1 vCPU-hours."]}}